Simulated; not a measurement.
{"formula": "Sr6Rh5O15", "space_group": "R32", "property": "orbital make-up of the electronic states", "method": {"name": "r²SCAN, with Löwdin's projections of the states", "program": "our DFT code", "known_error": "In our tests on 61 crystals, our DFT code and VASP agreed within 0.05 eV on a centre and 1 point on a share nine times in ten, but another choice of orbitals often changes a share by 10 to 60% of itself, and typically moves a centre by 0.1 eV, or by 0.3 for an early metal's d and 0.7 for a metal's p."}, "notes": ["Our DFT code projects the states on free atoms' orbitals, made orthogonal by Löwdin's method, and our own script averages over energy, so counts and shares are approximate.", "A shell's centre is the mean energy of the middle 80% of its filled states, over all its element's atoms, and its marks are the means around their 10% and 90% points. Its count includes its share of the bonds, so a formally empty shell has one too.", "What a shell has below the lowest energy that is counted, as in the 2s bands of N, O and F, is left out, so its count can be short.", "Energies are from the valence-band top, and states are counted down to −12 eV. A shell may have gaps between its marks, so its centre is a mean and needn't be a level. Weight in a distant band can pull a mark far out, and the centre too.", "The shares of the highest filled and the lowest empty state are means over any states that are degenerate with them. Those within 0.3 eV can differ, since a flatter band nearby can outweigh that state.", "The rest of the states lies in shells that aren't named, such as most elements' outer s, or in no orbital, as between the atoms. Most metals' empty p shells aren't projected on, so their neighbours' counts and shares take in part of that weight.", "The empty d shell of Sr is projected on for the shares, and not for the counts.", "The d shell of Sr is wide enough to take in part of the neighbours' states, so its weight in the filled states can be too high.", "The remaining notes are on the crystal's structure and ground state.", "r²SCAN can choose the wrong magnetic order, or give one to a crystal that really has none."], "caution": "The crystal's structure or ground state is in some doubt; see the notes after the results.", "structure": {"cell": {"a": 9.666, "c": 13.062}, "sites": [["Sr", "9d", 0.6443, 0, 0], ["Sr", "9e", 0.3187, 0, 0.5], ["Rh", "3a", 0, 0, 0], ["Rh", "6c", 0, 0, 0.2083], ["Rh", "6c", 0, 0, 0.4029], ["O", "9e", 0.8361, 0, 0.5], ["O", "18f", 0.0177, 0.1744, 0.6917], ["O", "18f", 0.043, 0.872, 0.1073]], "relaxed_in": "r²SCAN", "starting_structure": "a calculated one from the Materials Project"}, "values": {"filled_shells": {"Rh 4d": {"electrons_per_atom": 7.1, "centre_eV": -3.49, "lower_mark_eV": -6.3, "upper_mark_eV": -0.5}, "O 2p": {"electrons_per_atom": 5.0, "centre_eV": -3.73, "lower_mark_eV": -6.0, "upper_mark_eV": -1.3}}, "shares_within_0.3_eV_of_the_valence_band_top_percent": {"Rh 4d": 51, "O 2p": 44, "Sr 4d": 2, "the rest": 2}, "shares_within_0.3_eV_of_the_conduction_band_bottom_percent": {"Rh 4d": 71, "O 2p": 26, "Sr 4d": 1, "the rest": 2}, "shares_of_the_highest_filled_state_percent": {"Rh 4d": 50, "O 2p": 46, "Sr 4d": 2, "the rest": 2}, "shares_of_the_lowest_empty_state_percent": {"Rh 4d": 76, "O 2p": 21, "Sr 4d": 1, "the rest": 1}}, "ground_state": {"method": "r²SCAN", "program": "our DFT code", "energy_above_hull_meV_per_atom": 0, "magnetic_order": "antiferromagnetic"}, "notes_on_the_results": {"notes": ["The remaining notes are on the crystal's structure and ground state.", "In its magnetic order, a distortion shifts atoms by up to 0.04 Å, which is averaged out in the structure that is given.", "Without a U, the gap in r²SCAN of a compound with moments on an open d shell can be several times too narrow.", "The ground state leaves out spin–orbit coupling, which is strong on Rh, and can change or remove the moments, and with them the order and any gap."]}, "run_times": {"this_property": ["Our DFT code, r²SCAN single point with density of states, 2 runs (52 atoms, 48 k-points, 256-point k-mesh for the density of states, spin-polarised): 11 to 12 min each on 16 vCPUs (AMD EPYC).", "Of these, the runs added for the analysis of the shells (methods run: r²SCAN) used 3.3 vCPU-hours.", "Of these, the runs added for the analysis of the band edges (methods run: r²SCAN) used 3.0 vCPU-hours.", "A calculation may also rest on runs that weren't added for it."]}}